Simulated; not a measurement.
{"formula": "Ag2NiRhF8", "space_group": "P2/m", "property": "magnetic moments under pressure", "method": {"name": "r²SCAN+U (U = 2.4 eV on Ni), from cells of slightly less and more volume with the shape and atoms relaxed, at 0 K", "program": "dft", "known_error": "In our tests of r²SCAN on three strongly magnetic metals, the net moment's fall with pressure was within 12% of the measured one in two of them, but three times too small in YFe₂, and in 29 crystals whose d ln m/d ln V was 1 or more, another meta-GGA found no magnetic order in half, and typically differed by a factor of two in the rest."}, "notes": ["The remaining notes are on the crystal's structure and ground state.", "r²SCAN+U can choose the wrong magnetic order, or give one to a crystal that really has none."], "caution": "The crystal's structure or ground state is in some doubt; see the notes after the results.", "structure": {"cell": {"a": 5.046, "b": 6.337, "c": 5.2, "beta": 93.19}, "sites": [["Ag", "2i", 0, 0.2412, 0], ["Ni", "1g", 0.5, 0, 0.5], ["Rh", "1h", 0.5, 0.5, 0.5], ["F", "2m", 0.2605, 0, 0.1993], ["F", "2n", 0.25, 0.5, 0.1967], ["F", "4o", 0.3049, 0.2586, 0.6419]], "relaxed_in": "r²SCAN+U (U = 2.4 eV on Ni)", "starting_structure": "a calculated one from the Alexandria database"}, "values": {"log_moment_slope_with_log_volume": null, "hydrostatic_bulk_modulus_GPa": null}, "ground_state": {"method": "r²SCAN+U", "program": "dft", "energy_above_hull_meV_per_atom": 40, "magnetic_order": "ferromagnetic", "kind_of_order_is_decided_in_this_method": false}, "notes_on_the_results": {"notes": ["Under pressure the structure rearranges, with atoms moving by up to 0.14 Å, so the numbers that follow may be far off, and don't count as results. With 2% less and more volume (steps of 0.02 in ln V), and the shape and atoms relaxed, in the same magnetic order, the pressure changes by +0.78 and −0.62 GPa, which is a bulk modulus of 34.9 GPa. Each 1% of volume changes a by 0.83%, b by 0.13% and c by 0.05%, and the angles too. The integral of the spin density's size, which is 0.24 μB per atom, changes by +0.05% when squeezed and by −0.03% when stretched, so d ln m/d ln V is −0.02. The net moment doesn't change.", "The remaining notes are on the crystal's structure and ground state.", "The magnetic order is undecided, since the lowest states are too close to rank with confidence.", "The crystal comes out as a metal with its U, which suits insulators: a U favours moments, and an order of charges or orbitals that would open a gap can be missed."]}, "run_times": {"this_property": ["r²SCAN+U relaxation in a fixed cell, 9 runs (12 atoms, 550 k-points, spin-polarised): from 67 s (3 steps) to 1.7 min (6 steps) on 16 vCPUs (AMD EPYC), summing to 13 min."]}}